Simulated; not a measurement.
{"step": "CH2CHCH2* + O* → CH2CHCH* + OH*", "face": "Rh(100)", "about": "Part of a network of reactions for the thermal atomic layer deposition of Rh on itself. The slab was cut from the crystal at rev-vdW-DF2's lattice (a = 3.811 Å), and is 7.6 Å thick, with its lowest 60% of atoms held. In rev-vdW-DF2 its surface energy is 14% above that of the lowest face that was tried, (111). In rev-vdW-DF2's tests of this slab with Cl, CO and an adatom, a finer k-mesh than the energies' moved an energy of adsorption by up to 0.01 eV (0.6%), a wider cell (where the site was the same) by 0.007 eV (0.4%), and more held layers by 0.02 eV (1.1%), where the percentages are of those energies' mean size.", "method": "Plane-wave PAW DFT in our DFT code. rev-vdW-DF2 made the structures and vibrations, from starts that learned potentials proposed, and r²SCAN+rVV10, optB88-vdW and RPBE are single points on those structures. optB88-vdW is close kin to rev-vdW-DF2, so their agreement shows little, and RPBE has no dispersion, so it binds large fragments too weakly. A star marks what is adsorbed. Each fragment is alone in its cell on a clean face, where a film that grows is crowded and rough. Energies are electronic, with no zero-point energy unless they say so. The slab is Rh80, with its lowest 48 atoms held, in a cell of 1.16 nm² by 22.5 Å, with a dipole correction. Its k-mesh is 2×2 shifted for structures and 3×3 for energies, which are extrapolated from a Gaussian smearing of 0.2 eV. Each energy had a search for lower electronic states. rev-vdW-DF2's also tested for a magnet, and the other methods have spin only where it found one. Wavenumbers are with the slab held still, so by the reduced mass the stretch of a bond to one of its atoms is too low, by up to about half where that atom is much the lighter. Reactants and products are each at their lowest found, and apart, from runs that aren't among those timed here. Atoms count as bonded within 1.22 times the sum of their covalent radii plus 0.1 Å, and hollows of different stacking aren't told apart.", "search": "The learned potential PET-MAD began 18 scans and 40 guesses with the bonds half made, and refined the lowest, which it also tried at 24 other places. Another learned potential climbed from 32 copies of the lowest tops. DFT tried 3 of the lowest paths, and a lower one may exist. Moves between sites and conformers are taken to be faster than the step. One calculator jumped between all these structures, which is the likely cause of any warning on its trajectory's energy.", "known_errors": ["Against 15 barriers of small molecules on Ru, Rh, Ir and NiAl, derived from measurements (three are those of functionals that match molecular beams, one of them RPBE), the mean absolute error was 0.41 eV (46% of the mean size) in rev-vdW-DF2, 0.50 (55%) in r²SCAN+rVV10, 0.35 (39%) in optB88-vdW and 0.16 (18%) in RPBE. On average rev-vdW-DF2 put the 7 from the gas 0.56 eV (77%) too low, the 5 splittings on the surface 0.29 eV (31%) too low and the 3 recombinations 0.28 eV (22%) too high. In rev-vdW-DF2, 29 differences between them of over 0.2 eV (0.87 on average) were 58% off, and 86% had the right sign. So rev-vdW-DF2 missed our pass mark (0.2 eV and 25%, with differences under 50% off and 85% right in sign). RPBE met it. Trends between faces are barely tested. No measured case had a halogen, a precursor or a large ligand, or was on Mo or a silicide.", "A random 162 steps were searched again on PET-MAD alone, about three times as hard and from another seed. In rev-vdW-DF2 its top was over 0.1 eV lower (about 14% of a typical barrier) in 24, and that much higher in 11. Only 10 of the lower ones were converged saddles that lead to the products, and those were at most 0.5 eV lower.", "As a test of the program alone, VASP made r²SCAN+rVV10 single points on the same structures for 1099 steps of smaller fragments without spin. Its barriers differed from our DFT code's by a mean 0.004 eV (0.6% of their mean size), and by at most 0.03."], "outcome": "The top is a saddle that was converged on DFT's forces, with a negative curvature along its mode. DFT relaxations from its two sides gave the structures before and after it. Those could stop at 0.05 eV/Å, so either may be a shelf and no true minimum.", "top_above_the_reactants_eV": {"rev-vdW-DF2": 1.03, "r²SCAN+rVV10": 1.08, "optB88-vdW": 1.13, "RPBE": 1.13, "range": "0.10 eV, 9% of their mean size (0.10 eV without RPBE)"}, "reaction_energy_eV": {"rev-vdW-DF2": -0.16, "r²SCAN+rVV10": -0.18, "optB88-vdW": -0.11, "RPBE": -0.15, "range": "0.07 eV, 47% of their mean size (0.07 eV without RPBE)", "signs": "agree"}, "rates": {"about": "By transition-state theory, at kT/h over the highest in free energy of the top and the two sides, with no tunnelling, diffusion or count of equivalent paths. Where two fragments meet, a constant is per site, and is to be multiplied by both coverages. The adsorbate's atoms vibrate harmonically on a rigid slab, with imaginary modes and those under 50 cm⁻¹ raised to that, which understates the entropy of what is loosely bound.", "°C": [200, 300, 400], "forward": {"rev-vdW-DF2_zero_point_change_to_the_top_eV": -0.18, "rev-vdW-DF2_prefactor_over_the_top_at_300_°C_per_s": "8.6e+11", "log10_rate_constant_per_s": {"rev-vdW-DF2": [2.9, 4.5, 5.6], "r²SCAN+rVV10": [2.3, 4.0, 5.2], "optB88-vdW": [1.8, 3.5, 4.8], "RPBE": [1.8, 3.6, 4.8], "range": [1.1, 1.0, 0.8], "range_without_RPBE": [1.1, 1.0, 0.8]}}, "backward": {"rev-vdW-DF2_zero_point_change_to_the_top_eV": -0.18, "rev-vdW-DF2_prefactor_over_the_top_at_300_°C_per_s": "3.7e+12", "log10_rate_constant_per_s": {"rev-vdW-DF2": [1.9, 3.7, 5.1], "r²SCAN+rVV10": [0.9, 3.0, 4.4], "optB88-vdW": [1.3, 3.2, 4.7], "RPBE": [0.8, 2.9, 4.4], "range": [1.1, 0.8, 0.7], "range_without_RPBE": [1.0, 0.7, 0.7]}}}, "in_rev-vdW-DF2": {"apart": {"CH2CHCH2*": "C to 1 Rh (×2); C to 2 Rh", "O*": "O to 4 Rh", "CH2CHCH*": "C to 2 Rh (×2); C to 1 Rh; H to 1 Rh", "OH*": "O to 2 Rh"}, "along_the_path": {"before": {"eV_against_the_top_on_the_structures_mesh": -0.9, "parting_C1–H2_Å": 1.09, "forming_H2–O9_Å": 2.36, "bonded": "C to 2 Rh; H to 1 Rh; C to 1 Rh (×2); O to 2 Rh"}, "top": {"eV_against_the_top_on_the_structures_mesh": 0.0, "parting_C1–H2_Å": 1.43, "forming_H2–O9_Å": 1.18, "bonded": "C to 2 Rh; H to 1 Rh; C to 1 Rh (×2); O to 2 Rh"}, "after": {"eV_against_the_top_on_the_structures_mesh": -1.01, "parting_C1–H2_Å": 2.7, "forming_H2–O9_Å": 0.98, "bonded": "C to 2 Rh (×3); H to 1 Rh; O to 2 Rh"}}, "at_the_top": {"bonds_to_the_slab_Å": {"C1–Rh(s)": [2.06, 2.18], "H3–Rh(s)": [1.84], "C4–Rh(s)": [2.31], "C6–Rh(s)": [2.12], "O9–Rh(s)": [2.0, 2.0]}, "own_bonds_Å": {"C1–H3": 1.18, "C1–C4": 1.43, "C4–H5": 1.09, "C4–C6": 1.45, "C6–H7": 1.1, "C6–H8": 1.13, "H2–O9": 1.18}, "bader_charge_e": -0.83, "bader_charges_e": {"C1": -0.39, "H2": 0.44, "H3": 0.06, "C4": -0.07, "H5": 0.07, "C6": -0.15, "H7": 0.06, "H8": 0.01, "O9": -0.86}, "work_function_eV": {"clean": 5.37, "with_it": 5.0}, "d_band_centre_of_the_bonded_atoms_when_clean_eV": -1.69, "largest_move_of_a_slab_atom_Å": 0.12, "wavenumbers_cm-1": "1237i 95 173 236 312 353 387 423 452 500 512 646 698 817 938 992 1031 1084 1124 1200 1298 1324 1365 2222 2576 3010 3038", "structure_Å": "C1 0.00 0.00 1.65; H2 0.10 1.41 1.83; H3 -1.15 -0.03 1.88; C4 0.78 -1.14 2.04; H5 1.68 -0.99 2.63; C6 0.29 -2.50 1.91; H7 0.74 -3.26 2.56; H8 -0.84 -2.59 1.96; O9 -0.04 2.54 1.51; Rh(s) -1.49 -0.06 0.07; Rh(s) 1.33 -0.04 0.08; Rh(s) 1.30 -2.75 0.07; Rh(s) -1.44 2.67 0.09; Rh(s) 1.35 2.69 0.08"}}, "run_times": ["a search for a fragment's poses with the learned potential PET-MAD (88 atoms): 817 s on 16 vCPUs (Intel Xeon).", "a search for a step's saddles with the learned potential PET-MAD (89 atoms): 3,796 s on 16 vCPUs (Intel Xeon).", "rev-vdW-DF2 search for a saddle and its ends in our DFT code, with the learned potential PET-MAD choosing the steps (89 atoms): 831 s on 16 vCPUs (AMD EPYC).", "rev-vdW-DF2 relaxation of a slab in our DFT code (80 atoms): 67 s on 16 vCPUs (Intel Xeon).", "rev-vdW-DF2 single point on a slab in our DFT code, with a search for lower electronic states, 3 runs (80 to 89 atoms): 26 to 531 s each on 16 vCPUs (AMD EPYC).", "r²SCAN+rVV10 single point on a slab in our DFT code, with a search for lower electronic states, 2 runs (80 to 89 atoms): 309 to 434 s each on 16 vCPUs (Intel Xeon).", "optB88-vdW single point on a slab in our DFT code, with a search for lower electronic states, 2 runs (80 to 89 atoms): 68 to 98 s each on 16 vCPUs (AMD EPYC, Intel Xeon).", "RPBE single point on a slab in our DFT code, with a search for lower electronic states, 2 runs (80 to 89 atoms): 41 to 96 s each on 16 vCPUs (Intel Xeon).", "searches for saddles and their ends with a learned potential, and not DFT (89 atoms): 16 s on one shared H100.", "rev-vdW-DF2 force constants of an adsorbate by finite differences in our DFT code, 2 runs (89 atoms): 584 to 922 s each on 16 vCPUs (AMD EPYC, Intel Xeon)."]}